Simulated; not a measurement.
{"formula": "Y2Fe3Si5", "space_group": "P4/mnc", "property": "relaxed structure and formation energy", "method": {"name": "r²SCAN", "program": "dft", "known_error": "On magnetic metals in our tests, it missed measured formation enthalpies by 0.08 eV per atom and volumes by 2% on average. Its competing phases and elements may have used one too. Put on one zero, their energies agreed within 0.13 meV per atom in nine of ten, but about one magnetic run in fifty ended in another state."}, "notes": ["A learned potential took the relaxation's first steps, and DFT finished it. No distortion of lower symmetry was looked for, except any that an order of spins or orbitals brings, so the crystal may be unstable against one.", "The hull is built from a list of measured and predicted phases of these elements, in the same method. Most of those were relaxed by a learned potential and then loosely by DFT, which in a few left the potential's cell as it was.", "In our tests the cohesive energies of 22 transition metals missed by 0.4 eV per atom on average, and a compound carries its elements' errors in proportion.", "The states at the Fermi level are averaged over about 0.1 eV.", "A label such as Fe1 counts that element's sites, in the structure's order.", "The formation energy is relative to hcp Y (ferromagnetic in r²SCAN, unlike the real metal; the moments lower it by about 40 meV per atom), ferromagnetic bcc Fe and diamond Si.", "r²SCAN puts the magnetic metals Cr, Fe and Co too low in energy beside many of their compounds, so one that has been made can seem unstable, most of all where that element is among its competing phases. In our tests, the formation energies of CoSb, Co₂P, Zr₂Co, HfCo₂, FeGe, FeSi and Cr₃Si lay about 0.1 to 0.2 eV per atom above measured ones, but those of Pt's alloys with Cr or Fe (CrPt₃, FePt, FePt₃ and Fe₃Pt) lay about as far below.", "r²SCAN can give a metal moments that are too large, or that the real one lacks, and can choose the wrong order."], "values": {"formation_energy_eV_per_atom": -0.556, "energy_above_hull_meV_per_atom": 6, "cohesive_energy_eV_per_atom": 5.11, "band_gap_eV": 0.0, "states_at_fermi_level_per_eV_per_atom": 0.26, "unenhanced_sommerfeld_coefficient_mJ_per_K2_per_mol_of_atoms": 0.62, "density_g_per_cm3": 5.52, "volume_Å3_per_atom": 14.61, "magnetic_order": "antiferromagnetic", "kind_of_order_is_decided_in_this_method": true, "net_moment_μB_per_formula_unit": 0.0, "dimensions_of_bonding": 3, "is_polar": false, "nearest_neighbours_Å": {"Fe–Si": 2.31, "Y–Si": 2.75}, "neighbours": {"Y": "9 Si at 2.75 to 3.02 Å, 5 Fe (2 at 3.09, 2 at 3.12 and 1 at 3.38 Å) and 2 Y at 3.60 Å [2 more Fe at 3.52 Å]", "Fe1": "6 Si (4 at 2.31 and 2 at 2.59 Å), 2 Fe at 2.75 Å and 4 Y at 3.12 Å", "Fe2": "6 Si (2 at 2.33, 3 at 2.34 and 1 at 2.42 Å), 2 Fe at 2.79 Å and 2 Y at 3.09 Å", "Si1": "4 Fe at 2.33 Å, 1 Si at 2.47 Å and 4 Y at 2.96 Å", "Si2": "3 Fe (2 at 2.34 and 1 at 2.59 Å), 4 Si (2 at 2.46 and 2 at 2.75 Å) and 4 Y (2 at 3.01 and 2 at 3.02 Å)", "Si3": "4 Fe (2 at 2.31, 1 at 2.34 and 1 at 2.42 Å), 2 Si at 2.46 Å and 3 Y (1 at 2.75 and 2 at 2.93 Å)"}, "lowest_mixture_of_other_formulas": [{"formula": "YFeSi2", "space_group": "P2_1/m", "share_of_atoms": 0.6, "formation_energy_eV_per_atom": -0.625, "structure_is_by_analogy": true}, {"formula": "YFe2Si2", "space_group": "I4/mmm", "share_of_atoms": 0.25, "formation_energy_eV_per_atom": -0.578, "structure_is_from": "the Materials Project"}, {"formula": "FeSi2", "space_group": "Cmce", "share_of_atoms": 0.15, "formation_energy_eV_per_atom": -0.284, "structure_is_from": "the Materials Project"}], "energy_above_that_mixture_meV_per_atom": 6}, "measured": ["Measurements find no magnetic order (quoted by Samsel-Czekała and Winiarski, arXiv:1409.1866, 2014).", "Measured: band gap 0 eV (tP40 (Fe3Sc2Si5 type), a metal, no gap)."], "structure": {"cell": {"a": 10.304, "c": 5.504}, "sites": [["Y", "8h", 0.0689, 0.2371, 0], ["Fe", "4d", 0, 0.5, 0.25], ["Fe", "8h", 0.3539, 0.6241, 0], ["Si", "4e", 0, 0, 0.2756], ["Si", "8g", 0.1777, 0.6777, 0.25], ["Si", "8h", 0.1785, 0.4802, 0]], "relaxed_in": "r²SCAN", "before_relaxation": {"source": "a calculated one from the Materials Project", "space_group": "P4/mnc", "cell": {"a": 10.309, "c": 5.463}, "sites": [["Y", "8h", 0.0698, 0.2365, 0], ["Fe", "4d", 0, 0.5, 0.25], ["Fe", "8h", 0.3546, 0.6231, 0], ["Si", "4e", 0, 0, 0.2731], ["Si", "8g", 0.1769, 0.6769, 0.25], ["Si", "8h", 0.1794, 0.4795, 0]]}}, "notes_on_the_results": {"notes": ["Another structure of this formula, one built by analogy with a form of Y₂Ni₃Si₅, in space group Ibam, lies 3 meV per atom above the crystal, which counts as a tie, and its volume is about 3% larger.", "The relaxed crystal is itself among the listed phases, one from the Materials Project, and the Materials Project or the COD lists a sample in its space group."]}, "run_times": {"relaxation_and_ground_state": ["The learned potential PET-OMat, first guess at the structure, which DFT may not use (40 atoms): 10 s on 4 vCPUs (Intel Xeon).", "r²SCAN single point, 28 runs: from 17 s (40 atoms, 80 k-points, light settings) to 6.6 min (80 atoms, 5×5×5 k-mesh, spin-polarised) on 16 vCPUs (AMD EPYC), summing to 50 min.", "r²SCAN single point (40 atoms, 80 k-points, spin-polarised, light settings): 1.7 min on 32 vCPUs (AMD EPYC).", "r²SCAN relaxation, 6 runs (spin-polarised): from 60 s (40 atoms, 72 k-points, 6 steps) to 7.9 min (40 atoms, 160 k-points, 5 steps) on 16 vCPUs (AMD EPYC), summing to 28 min.", "r²SCAN single point, 16 runs (spin-polarised, light settings): from 3.4 min (80 atoms, 40 k-points) to 19 min (80 atoms, 54 k-points) on 16 vCPUs, summing to 2.2 h.", "r²SCAN single point, 18 runs (40 atoms, spin-polarised): from 3.0 min (80 k-points, light settings) to 46 min (160 k-points) on 32 vCPUs, summing to 3.4 h.", "r²SCAN single point, with its SCF unconverged, 9 runs (40 atoms, spin-polarised): from 5.9 min (80 k-points, light settings) to 24 min (160 k-points) on 16 vCPUs (AMD EPYC), summing to 2.0 h.", "r²SCAN single point with band energies (80 atoms, 80 k-points, bands at 48 k-points, spin-polarised): 5.2 min on 16 vCPUs (AMD EPYC).", "Together these used 201 vCPU-hours."]}}